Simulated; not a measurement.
{"formula": "Sc6RuRh", "space_group": "I4/mmm", "property": "Bader charges", "method": {"name": "r²SCAN, with Bader's analysis of the density", "program": "our DFT code", "known_error": "In our tests on over 100 crystals, our DFT code's and VASP's mean charges of an element differed by 0.01 e in the median, and by about 0.3 e at most, in perchlorates, where our DFT code's match a calculation with all the electrons."}, "notes": ["Sites are numbered by element in the order of the structure's list, and are given only where an element's atoms differ by 0.05 e or more.", "A Bader charge is not an oxidation state: in a salt it's usually smaller, and in an alloy it also counts how the atoms share the space.", "Our own script averages the atoms' charges, and gives any maximum of the density on a bond between two like atoms of a non-metal or metalloid to those atoms.", "Electrons between the atoms, as in an electride, count as an atom's unless the density has a maximum there.", "The remaining notes are on the crystal's structure and ground state.", "r²SCAN can give a metal moments that are too large, or that the real one lacks, and can choose the wrong order."], "values": {"mean_charges_e": {"Sc": 0.78, "Ru": -2.39, "Rh": -2.27}, "charges_of_unlike_sites_e": {"Sc1": -0.11, "Sc2": 1.22}, "mean_basin_volumes_Å3": {"Sc": 18.1, "Ru": 30.1, "Rh": 28.8}}, "structure": {"cell": {"a": 4.596, "c": 15.839}, "sites": [["Sc", "4e", 0, 0, 0.2476], ["Sc", "8g", 0, 0.5, 0.0976], ["Ru", "2a", 0, 0, 0], ["Rh", "2b", 0, 0, 0.5]], "relaxed_in": "r²SCAN", "starting_structure": "a calculated one from the Alexandria database"}, "ground_state": {"method": "r²SCAN", "program": "our DFT code", "energy_above_hull_meV_per_atom": 55, "magnetic_order": "ferromagnetic"}, "run_times": {"this_property": ["Our DFT code, r²SCAN single point with Bader charges (8 atoms, 576 k-points, spin-polarised): 2.1 min on 4 vCPUs (Intel Xeon)."]}}